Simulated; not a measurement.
{"subject": "A step of wet etching: the Si–O bond of SiF₃–OSiH₃, attacked in water by water, helped by H₂PO₄⁻, with 3 further water molecules", "context": "The cluster is a free molecule that stands for one site of SiO₂, with no lattice to hold it. The etchant is met in phosphate buffers. Clusters and etchants are crossed systematically, so this needn't be a workable etch, and one step's rate isn't a film's etch rate.", "cluster_smiles": "F[Si:1](F)(F)[O:2][SiH3]", "etchant_smiles": "[OH2:3].[O-]P(O)(O)=O", "numbered_atoms": "1 is the centre, 2 leaves it, and 3 or an atom like it attacks. Protons on N, O, S and halogens are free to move, so the names are of the starting forms.", "total_charge": -1, "method": {"search": "A learned potential (OrbMol-v2), with a correction for the solvent that we fitted to DFT, searched at random for the complexes, intermediates and saddles, with protons passing directly or by way of the other molecules. It kept only paths on which the named etchant breaks the named bond, though a water may bind the centre too, and which leave the cluster's other bonds whole. So an attack by another of the molecules, on another bond or on a capping group may be faster. Most of that search ran on a quicker network that we taught to copy the potential, which then refined the lowest. All structures are closed shells, so no path by way of radicals, or of the solid's own electrons and holes, was searched.", "structures_and_vibrations": "B3LYP-D4 in PySCF, in a C-PCM continuum of water with SMD's radii (but at least 2 Å for metals), then converged the lowest candidates, followed each saddle downhill to both its ends by relaxations in short steps, and gave the vibrations, by differences of its forces. Its basis is def2-SVP on H to F, and def2-TZVP on heavier atoms without the main groups' f functions, with diffuse functions on N, chalcogens and halogens. Every structure, vibration and energy here is from DFT or beyond. ", "energies": "Final energies are single points by PySCF, in the def2-TZVPD basis with density fitting, in SMD's continuum of water at 25 °C, with SMD18's radii for Br and I and at least 2 Å for each metal. Elements past Kr have def2's scalar-relativistic core potentials, and there is no other relativity, no spin–orbit coupling and no counterpoise correction. The second continuum is C-PCM, with 1.2 times the van der Waals radii (1.32 Å for H, and at least 2.4 Å for metals) and no surface tensions. The values in a vacuum are on the same structures. There most ions with two or more negative charges don't bind their last electrons, which only the basis holds in. CCSD(T) is a composite estimate of its basis limit in a vacuum, with ωB97M-V's solvation energy added: Hartree–Fock in quadruple zeta, MP2's correlation extrapolated from triple and quadruple zeta (both by PySCF), and Psi4's DLPNO-CCSD(T) less its local MP2 in triple zeta, with its normal cut-offs, but for a tight one on pairs and looser ones on triples. The bases are jun-cc-pV(n+d)Z for H, B to F and Al to Cl, cc-pwCVnZ for the d block, and aug-cc-pwCVnZ less its highest diffuse shell for the heavier p block, with core potentials from Cu on. The d block's outer cores and the heavier p block's d shells are correlated, and other cores are frozen. On 14 small reactions of ours, the local approximation was 0.014 eV (0.6% of their mean size) from canonical CCSD(T) on average, and at most 0.04 eV (3%), and bound every complex a little too weakly.", "charges_and_bond_orders": "Charges, Wiberg's bond orders (both in intrinsic atomic orbitals) and frontier levels are ωB97M-V's in SMD. Atoms are numbered by their lines in that point's own structure, and angles are in degrees.", "free_energies": "A free energy adds to each method's energy the zero-point and thermal terms of a rigid rotor and harmonic oscillator, with Grimme's free-rotor entropy for soft modes, at 1 mol/L. Each state is the lowest arrangement that was found for it, with no symmetry number or entropy of conformers, so values are for one bond. Changes of conformer and of hydrogen bonds, the moves of protons away from an intermediate's centre or within the reactants' and products' complexes, and a metal's uptake of water are all taken to be fast.", "barriers_and_rates": "The barrier is the largest rise in free energy along the path, from the separate reactants, their complex, or any intermediate that is reached before that rise's top. B3LYP-D4, with estimated thermal terms, judges which minima off the path are so reached. But where such a minimum seemed deep enough to raise the barrier, and its way in lay within about 30 kJ/mol of that top, ωB97M-V at 25 °C settles it for all methods. Every method's barrier is along the path that is lowest by ωB97M-V, which needn't be its own lowest. Rates are Eyring's, with no tunnelling or recrossing. The continuum is that of pure water at 25 °C at every temperature, which is a rough stand-in for a hot or concentrated bath, and its own entropy is counted in the energy. Bringing molecules together costs a gas's entropy here, so a barrier from the separate reactants probably grows too fast with temperature, by roughly 15 kJ/mol in 100 K, and these rates give no reliable activation energy. One sort of minimum off the path doesn't count towards the barrier: one with another of the molecules on its centre, if breaking the named bond from there was found to be clearly easier than returning to the path."}, "known_errors": "These calculations missed their check against measurements, in every method. On 31 measured rates of molecules in water, ωB97M-V's barriers are 13 kJ/mol (17%) off on average, which is over a hundredfold in rate. It orders 49 of 53 clearly different pairs of molecules' rates rightly, but its differences are about as far off as the measured ones are large. Against 19 etch rates of Si, Ge and their compounds, each taken as one site's barrier, it's 27 kJ/mol (30%) off, and orders only 16 of 21 clear pairs rightly, so it doesn't predict selectivities. Its 22 activation energies are 30 kJ/mol (51%) too low on average. No molecule tested an oxidation, fluoride's attack on Si, or any bond of Si or Ge but Si–O, and nothing tested HfO₂, ZrO₂, a low-k film or any III–V compound but AlN. For Si–O bonds, ωB97M-V's barriers are 13 kJ/mol (19%) too high on average for four methylsiloxanes with H₃O⁺ and OH⁻, but 30 (30%) too low against six etch rates of silica. Water's own path also runs in such a bath, so a barrier above water's doesn't mean that this etchant slows the step. In our own tests, three new searches in place of the one, with an earlier and less thorough way of following them up, moved 102 barriers by 4 kJ/mol (6%) on average, 13 of them by over 10, and by at most 26. Converging and vibrating the structures again in a triple-zeta basis on every atom moved 21 smaller cases' barriers by 1.2 kJ/mol (1.4%) on average, and by at most 4. The forces leave out the grid's response. Adding it, on a finer grid, moved 34 structures' free energies by 0.3 kJ/mol on average (0.4% of a typical barrier), and by at most 3.", "separate_reactants": {"about": "The zero of every level is the cluster alone at 1 mol/L, and the etchant together with its waters at 1 mol/L, each in the continuum.", "cluster": {"centre": "Si2", "centre's_charge": 2.16, "centre's_neighbours": [{"atoms": "Si2–O5", "group": "O(Si), which leaves", "length_ang": 1.569, "bond_order": 0.81, "charge": -1.02, "hydrogen_bonds_accepted": 0}, {"atoms": "Si2–F1", "group": "F", "length_ang": 1.585, "bond_order": 0.66, "charge": -0.57, "hydrogen_bonds_accepted": 0, "angle_from_the_leaving_atom": 112}, {"atoms": "Si2–F3", "group": "F", "length_ang": 1.586, "bond_order": 0.66, "charge": -0.57, "hydrogen_bonds_accepted": 0, "angle_from_the_leaving_atom": 112}, {"atoms": "Si2–F4", "group": "F", "length_ang": 1.586, "bond_order": 0.66, "charge": -0.57, "hydrogen_bonds_accepted": 0, "angle_from_the_leaving_atom": 112}], "highest_filled_eV": -11.712, "lowest_empty_eV": 0.612}, "etchant_with_its_waters": {"molecules": "H₂PO₄⁻ + 4 H₂O", "highest_filled_eV": -10.223}}, "mechanism": "associative: the centre takes a new group, and the bond breaks afterwards", "lowest_path_found": [{"point": "the reactants' complex", "molecules": "Si₂H₃OF₃ + H₂PO₄⁻ + 4 H₂O", "free_energy_at_25_C_kJ_per_mol": {"ωB97M-V": 20.6, "PBE0-D3(BJ)": 23.1, "r²SCAN-D4": 18.9, "LC-ωPBE-D3(BJ)": 20.9, "ωB97M-V in C-PCM": 24.8}, "energy_without_thermal_terms_by_ωB97M-V_kJ_per_mol": -26.6, "centre": "Si2", "centre's_charge": 2.12, "centre's_neighbours": [{"atoms": "Si2–O5", "group": "O(Si), which leaves", "length_ang": 1.569, "bond_order": 0.81, "charge": -1.01, "hydrogen_bonds_accepted": 0}, {"atoms": "Si2–F1", "group": "F", "length_ang": 1.583, "bond_order": 0.66, "charge": -0.56, "hydrogen_bonds_accepted": 0, "angle_from_the_leaving_atom": 115}, {"atoms": "Si2–F3", "group": "F", "length_ang": 1.586, "bond_order": 0.66, "charge": -0.57, "hydrogen_bonds_accepted": 0, "angle_from_the_leaving_atom": 114}, {"atoms": "Si2–F4", "group": "F", "length_ang": 1.596, "bond_order": 0.65, "charge": -0.58, "hydrogen_bonds_accepted": 0, "angle_from_the_leaving_atom": 110}], "imaginary_modes_counted_as_real_per_cm": ["17i"]}, {"point": "saddle 1", "what": "Between the two ends of its descents, Si2–O15 forms.", "unstable_mode_per_cm": "158i", "that_mode_mostly_changes": ["Si2–O15"], "free_energy_at_25_C_kJ_per_mol": {"ωB97M-V": 30.1, "PBE0-D3(BJ)": 31.7, "r²SCAN-D4": 28.9, "LC-ωPBE-D3(BJ)": 29.9, "ωB97M-V in C-PCM": 34.9}, "energy_without_thermal_terms_by_ωB97M-V_kJ_per_mol": -24.1, "centre": "Si2", "centre's_charge": 2.07, "centre's_neighbours": [{"atoms": "Si2–O5", "group": "O(Si), which leaves", "length_ang": 1.596, "bond_order": 0.76, "charge": -1.02, "hydrogen_bonds_accepted": 0}, {"atoms": "Si2–F1", "group": "F", "length_ang": 1.598, "bond_order": 0.64, "charge": -0.57, "hydrogen_bonds_accepted": 0, "angle_from_the_leaving_atom": 120}, {"atoms": "Si2–F3", "group": "F", "length_ang": 1.628, "bond_order": 0.6, "charge": -0.6, "hydrogen_bonds_accepted": 0, "angle_from_the_leaving_atom": 101}, {"atoms": "Si2–F4", "group": "F", "length_ang": 1.602, "bond_order": 0.64, "charge": -0.58, "hydrogen_bonds_accepted": 0, "angle_from_the_leaving_atom": 119}, {"atoms": "Si2–O15", "group": "OH₂", "length_ang": 2.239, "bond_order": 0.23, "charge": -0.7, "hydrogen_bonds_accepted": 1, "angle_from_the_leaving_atom": 85}]}, {"point": "intermediate 1", "what": "an adduct", "molecules": "Si₂H₅O₂F₃ + H₂PO₄⁻ + 3 H₂O", "free_energy_at_25_C_kJ_per_mol": {"ωB97M-V": 3.7, "PBE0-D3(BJ)": 1.6, "r²SCAN-D4": -5.9, "LC-ωPBE-D3(BJ)": -1.9, "ωB97M-V in C-PCM": 5.5}, "energy_without_thermal_terms_by_ωB97M-V_kJ_per_mol": -48.5, "centre": "Si2", "centre's_charge": 2.02, "centre's_neighbours": [{"atoms": "Si2–O5", "group": "O(Si), which leaves", "length_ang": 1.643, "bond_order": 0.7, "charge": -1.02, "hydrogen_bonds_accepted": 0}, {"atoms": "Si2–F1", "group": "F", "length_ang": 1.704, "bond_order": 0.49, "charge": -0.62, "hydrogen_bonds_accepted": 1, "angle_from_the_leaving_atom": 92}, {"atoms": "Si2–F3", "group": "F", "length_ang": 1.689, "bond_order": 0.52, "charge": -0.64, "hydrogen_bonds_accepted": 0, "angle_from_the_leaving_atom": 94}, {"atoms": "Si2–F4", "group": "F", "length_ang": 1.631, "bond_order": 0.61, "charge": -0.59, "hydrogen_bonds_accepted": 0, "angle_from_the_leaving_atom": 119}, {"atoms": "Si2–O7", "group": "OH₂", "length_ang": 1.71, "bond_order": 0.59, "charge": -0.75, "hydrogen_bonds_accepted": 0, "angle_from_the_leaving_atom": 122}]}, {"point": "saddle 2", "what": "Between the two ends of its descents, H19 moves from O7 to O15 and H28 moves from O15 to O12.", "unstable_mode_per_cm": "456i", "that_mode_mostly_changes": ["O15–H19", "O7–H19"], "free_energy_at_25_C_kJ_per_mol": {"ωB97M-V": 1.5, "PBE0-D3(BJ)": -1.9, "r²SCAN-D4": -10.0, "LC-ωPBE-D3(BJ)": -5.1, "ωB97M-V in C-PCM": 3.6}, "energy_without_thermal_terms_by_ωB97M-V_kJ_per_mol": -46.0, "note": "By ωB97M-V, with the thermal terms, it lies under a neighbouring minimum, and so is no barrier from that side.", "centre": "Si2", "centre's_charge": 2.01, "centre's_neighbours": [{"atoms": "Si2–O5", "group": "O(Si), which leaves", "length_ang": 1.647, "bond_order": 0.69, "charge": -1.03, "hydrogen_bonds_accepted": 0}, {"atoms": "Si2–F1", "group": "F", "length_ang": 1.71, "bond_order": 0.49, "charge": -0.62, "hydrogen_bonds_accepted": 1, "angle_from_the_leaving_atom": 91}, {"atoms": "Si2–F3", "group": "F", "length_ang": 1.696, "bond_order": 0.51, "charge": -0.64, "hydrogen_bonds_accepted": 0, "angle_from_the_leaving_atom": 93}, {"atoms": "Si2–F4", "group": "F", "length_ang": 1.634, "bond_order": 0.6, "charge": -0.6, "hydrogen_bonds_accepted": 0, "angle_from_the_leaving_atom": 119}, {"atoms": "Si2–O7", "group": "OH₂", "length_ang": 1.695, "bond_order": 0.62, "charge": -0.78, "hydrogen_bonds_accepted": 0, "angle_from_the_leaving_atom": 122}], "other_changing_bonds": [{"atoms": "O7–H19", "length_ang": 1.17, "bond_order": 0.44}, {"atoms": "O12–H28", "length_ang": 1.536, "bond_order": 0.18}, {"atoms": "O15–H19", "length_ang": 1.241, "bond_order": 0.39}, {"atoms": "O15–H28", "length_ang": 1.024, "bond_order": 0.65}]}, {"point": "intermediate 2", "what": "an adduct", "molecules": "Si₂H₄O₂F₃⁻ + H₃PO₄ + 3 H₂O", "free_energy_at_25_C_kJ_per_mol": {"ωB97M-V": -15.1, "PBE0-D3(BJ)": -12.3, "r²SCAN-D4": -18.1, "LC-ωPBE-D3(BJ)": -17.4, "ωB97M-V in C-PCM": -19.5}, "energy_without_thermal_terms_by_ωB97M-V_kJ_per_mol": -75.6, "centre": "Si2", "centre's_charge": 2.0, "centre's_neighbours": [{"atoms": "Si2–O5", "group": "O(Si), which leaves", "length_ang": 1.672, "bond_order": 0.65, "charge": -1.01, "hydrogen_bonds_accepted": 1}, {"atoms": "Si2–F1", "group": "F", "length_ang": 1.689, "bond_order": 0.51, "charge": -0.65, "hydrogen_bonds_accepted": 0, "angle_from_the_leaving_atom": 91}, {"atoms": "Si2–F3", "group": "F", "length_ang": 1.715, "bond_order": 0.49, "charge": -0.64, "hydrogen_bonds_accepted": 0, "angle_from_the_leaving_atom": 91}, {"atoms": "Si2–F4", "group": "F", "length_ang": 1.64, "bond_order": 0.6, "charge": -0.6, "hydrogen_bonds_accepted": 0, "angle_from_the_leaving_atom": 118}, {"atoms": "Si2–O7", "group": "OH", "length_ang": 1.677, "bond_order": 0.67, "charge": -0.86, "hydrogen_bonds_accepted": 1, "angle_from_the_leaving_atom": 121}]}, {"point": "saddle 3", "what": "Between the two ends of its descents, H20 moves from O8 to O5.", "unstable_mode_per_cm": "302i", "that_mode_mostly_changes": ["O8–H20", "O5–H20"], "free_energy_at_25_C_kJ_per_mol": {"ωB97M-V": 10.5, "PBE0-D3(BJ)": 8.6, "r²SCAN-D4": 3.5, "LC-ωPBE-D3(BJ)": 5.5, "ωB97M-V in C-PCM": 6.6}, "energy_without_thermal_terms_by_ωB97M-V_kJ_per_mol": -34.7, "note": "By ωB97M-V, with the thermal terms, it lies under a neighbouring minimum, and so is no barrier from that side.", "centre": "Si2", "centre's_charge": 2.01, "centre's_neighbours": [{"atoms": "Si2–O5", "group": "OH(Si), which leaves", "length_ang": 1.856, "bond_order": 0.43, "charge": -0.9, "hydrogen_bonds_accepted": 0}, {"atoms": "Si2–F1", "group": "F", "length_ang": 1.634, "bond_order": 0.59, "charge": -0.59, "hydrogen_bonds_accepted": 0, "angle_from_the_leaving_atom": 87}, {"atoms": "Si2–F3", "group": "F", "length_ang": 1.639, "bond_order": 0.58, "charge": -0.59, "hydrogen_bonds_accepted": 0, "angle_from_the_leaving_atom": 86}, {"atoms": "Si2–F4", "group": "F", "length_ang": 1.674, "bond_order": 0.54, "charge": -0.64, "hydrogen_bonds_accepted": 0, "angle_from_the_leaving_atom": 174}, {"atoms": "Si2–O7", "group": "OH", "length_ang": 1.631, "bond_order": 0.78, "charge": -0.94, "hydrogen_bonds_accepted": 0, "angle_from_the_leaving_atom": 93}], "other_changing_bonds": [{"atoms": "O5–H20", "length_ang": 1.153, "bond_order": 0.46}, {"atoms": "O8–H20", "length_ang": 1.26, "bond_order": 0.36}], "other_imaginary_modes_counted_as_real_per_cm": ["18i"]}, {"point": "intermediate 3", "what": "an adduct", "molecules": "Si₂H₅O₂F₃ + H₂PO₄⁻ + 3 H₂O", "free_energy_at_25_C_kJ_per_mol": {"ωB97M-V": 14.5, "PBE0-D3(BJ)": 13.4, "r²SCAN-D4": 9.2, "LC-ωPBE-D3(BJ)": 10.1, "ωB97M-V in C-PCM": 11.8}, "energy_without_thermal_terms_by_ωB97M-V_kJ_per_mol": -36.0, "centre": "Si2", "centre's_charge": 2.02, "centre's_neighbours": [{"atoms": "Si2–O5", "group": "OH(Si), which leaves", "length_ang": 1.889, "bond_order": 0.4, "charge": -0.87, "hydrogen_bonds_accepted": 0}, {"atoms": "Si2–F1", "group": "F", "length_ang": 1.629, "bond_order": 0.59, "charge": -0.59, "hydrogen_bonds_accepted": 0, "angle_from_the_leaving_atom": 86}, {"atoms": "Si2–F3", "group": "F", "length_ang": 1.634, "bond_order": 0.58, "charge": -0.59, "hydrogen_bonds_accepted": 0, "angle_from_the_leaving_atom": 85}, {"atoms": "Si2–F4", "group": "F", "length_ang": 1.667, "bond_order": 0.55, "charge": -0.63, "hydrogen_bonds_accepted": 0, "angle_from_the_leaving_atom": 174}, {"atoms": "Si2–O7", "group": "OH", "length_ang": 1.626, "bond_order": 0.79, "charge": -0.94, "hydrogen_bonds_accepted": 0, "angle_from_the_leaving_atom": 92}]}, {"point": "saddle 4", "what": "Between the two ends of its descents, Si2–O5 breaks.", "unstable_mode_per_cm": "47i", "that_mode_mostly_changes": ["Si2–O5"], "free_energy_at_25_C_kJ_per_mol": {"ωB97M-V": 32.8, "PBE0-D3(BJ)": 32.4, "r²SCAN-D4": 27.5, "LC-ωPBE-D3(BJ)": 34.2, "ωB97M-V in C-PCM": 29.2}, "energy_without_thermal_terms_by_ωB97M-V_kJ_per_mol": -20.9, "centre": "Si2", "centre's_charge": 2.08, "centre's_neighbours": [{"atoms": "Si2–O5", "group": "OH(Si), which leaves", "length_ang": 2.482, "bond_order": 0.14, "charge": -0.9, "hydrogen_bonds_accepted": 0}, {"atoms": "Si2–F1", "group": "F", "length_ang": 1.595, "bond_order": 0.64, "charge": -0.57, "hydrogen_bonds_accepted": 0, "angle_from_the_leaving_atom": 77}, {"atoms": "Si2–F3", "group": "F", "length_ang": 1.613, "bond_order": 0.62, "charge": -0.59, "hydrogen_bonds_accepted": 0, "angle_from_the_leaving_atom": 174}, {"atoms": "Si2–F4", "group": "F", "length_ang": 1.593, "bond_order": 0.65, "charge": -0.57, "hydrogen_bonds_accepted": 0, "angle_from_the_leaving_atom": 77}, {"atoms": "Si2–O15", "group": "OH", "length_ang": 1.596, "bond_order": 0.82, "charge": -0.92, "hydrogen_bonds_accepted": 1, "angle_from_the_leaving_atom": 82}]}, {"point": "the products' complex", "molecules": "SiH₂O₂F₃⁻ + H₃PO₄ + SiH₄O + 2 H₂O", "free_energy_at_25_C_kJ_per_mol": {"ωB97M-V": -2.1, "PBE0-D3(BJ)": -5.2, "r²SCAN-D4": -7.6, "LC-ωPBE-D3(BJ)": -6.9, "ωB97M-V in C-PCM": -4.1}, "energy_without_thermal_terms_by_ωB97M-V_kJ_per_mol": -57.9, "centre": "Si2", "centre's_charge": 2.01, "centre's_neighbours": [{"atoms": "Si2–O5", "group": "OH(Si), which leaves", "length_ang": 5.059, "bond_order": 0, "charge": -0.9, "hydrogen_bonds_accepted": 1}, {"atoms": "Si2–F1", "group": "F", "length_ang": 1.719, "bond_order": 0.47, "charge": -0.61, "hydrogen_bonds_accepted": 1}, {"atoms": "Si2–F3", "group": "F", "length_ang": 1.699, "bond_order": 0.52, "charge": -0.65, "hydrogen_bonds_accepted": 0}, {"atoms": "Si2–F4", "group": "F", "length_ang": 1.635, "bond_order": 0.6, "charge": -0.6, "hydrogen_bonds_accepted": 0}, {"atoms": "Si2–O13", "group": "OH", "length_ang": 1.669, "bond_order": 0.69, "charge": -0.88, "hydrogen_bonds_accepted": 1}, {"atoms": "Si2–O14", "group": "OH", "length_ang": 1.677, "bond_order": 0.67, "charge": -0.86, "hydrogen_bonds_accepted": 1}]}], "barrier": {"at_25_C_kJ_per_mol": {"ωB97M-V": 47.8, "PBE0-D3(BJ)": 44.6, "r²SCAN-D4": 45.6, "LC-ωPBE-D3(BJ)": 51.6, "ωB97M-V in C-PCM": 48.7}, "range_over_the_methods_kJ_per_mol": 7.0, "that_range_as_percent_of_ωB97M-V's_barrier": 15, "by_ωB97M-V_it_runs": "from intermediate 2 to saddle 4", "its_parts_by_ωB97M-V_kJ_per_mol": {"energy_in_a_vacuum": 43.3, "the_continuum": 11.4, "zero_point_energy": -5.1, "thermal_enthalpy": 0.7, "minus_T_times_entropy": -2.5}, "the_same_rise_by_the_structures'_B3LYP-D4_kJ_per_mol": 46.7}, "rates": [{"celsius": 25, "barrier_by_ωB97M-V_kJ_per_mol": 47.8, "log10_of_the_rate_per_second_with_1_mol_per_L_of_etchant": {"ωB97M-V": 4.4, "PBE0-D3(BJ)": 5.0, "r²SCAN-D4": 4.8, "LC-ωPBE-D3(BJ)": 3.8, "ωB97M-V in C-PCM": 4.3}, "log10_of_the_dilute_rate_constant_from_the_separate_reactants_by_ωB97M-V_L_per_mol_s": 7.1}, {"celsius": 80, "barrier_by_ωB97M-V_kJ_per_mol": 47.7, "log10_of_the_rate_per_second_with_1_mol_per_L_of_etchant": {"ωB97M-V": 5.8, "PBE0-D3(BJ)": 6.3, "r²SCAN-D4": 6.1, "LC-ωPBE-D3(BJ)": 5.3, "ωB97M-V in C-PCM": 5.7}}, {"celsius": 160, "barrier_by_ωB97M-V_kJ_per_mol": 58.1, "log10_of_the_rate_per_second_with_1_mol_per_L_of_etchant": {"ωB97M-V": 6.0, "PBE0-D3(BJ)": 6.0, "r²SCAN-D4": 6.6, "LC-ωPBE-D3(BJ)": 5.8, "ωB97M-V in C-PCM": 5.9}}], "another_path": {"mechanism": "associative: the centre takes a new group, and the bond breaks afterwards", "points": ["the reactants' complex", "saddle 1", "intermediate 1", "saddle 2", "intermediate 2", {"point": "saddle 5", "what": "Between the two ends of its descents, Si2–O5 breaks and H22 moves from O11 to O5.", "unstable_mode_per_cm": "78i", "that_mode_mostly_changes": ["Si2–O5"], "free_energy_at_25_C_kJ_per_mol": {"ωB97M-V": 36.5, "PBE0-D3(BJ)": 36.4, "r²SCAN-D4": 30.3, "LC-ωPBE-D3(BJ)": 39.6, "ωB97M-V in C-PCM": 37.3}, "energy_without_thermal_terms_by_ωB97M-V_kJ_per_mol": -21.5, "centre": "Si2", "centre's_charge": 2.08, "centre's_neighbours": [{"atoms": "Si2–O5", "group": "OH(Si), which leaves", "length_ang": 2.533, "bond_order": 0.13, "charge": -0.9, "hydrogen_bonds_accepted": 0}, {"atoms": "Si2–F1", "group": "F", "length_ang": 1.593, "bond_order": 0.64, "charge": -0.56, "hydrogen_bonds_accepted": 0, "angle_from_the_leaving_atom": 76}, {"atoms": "Si2–F3", "group": "F", "length_ang": 1.608, "bond_order": 0.62, "charge": -0.59, "hydrogen_bonds_accepted": 0, "angle_from_the_leaving_atom": 174}, {"atoms": "Si2–F4", "group": "F", "length_ang": 1.602, "bond_order": 0.62, "charge": -0.56, "hydrogen_bonds_accepted": 1, "angle_from_the_leaving_atom": 77}, {"atoms": "Si2–O15", "group": "OH", "length_ang": 1.59, "bond_order": 0.84, "charge": -0.91, "hydrogen_bonds_accepted": 1, "angle_from_the_leaving_atom": 82}]}, "the products' complex"], "barrier_at_25_C_kJ_per_mol": {"ωB97M-V": 51.6, "PBE0-D3(BJ)": 48.7, "r²SCAN-D4": 48.3, "LC-ωPBE-D3(BJ)": 56.9, "ωB97M-V in C-PCM": 56.8}}, "other_minima": [{"point": "intermediate 4", "what": "an adduct", "molecules": "Si₂H₅PO₅F₃⁻ + 4 H₂O", "free_energy_at_25_C_kJ_per_mol": {"ωB97M-V": -17.9, "PBE0-D3(BJ)": -15.4, "r²SCAN-D4": -19.2, "LC-ωPBE-D3(BJ)": -20.2, "ωB97M-V in C-PCM": -18.4}, "energy_without_thermal_terms_by_ωB97M-V_kJ_per_mol": -77.0, "centre": "Si2", "centre's_charge": 2.0, "centre's_neighbours": [{"atoms": "Si2–O5", "group": "O(Si), which leaves", "length_ang": 1.663, "bond_order": 0.67, "charge": -1.01, "hydrogen_bonds_accepted": 1}, {"atoms": "Si2–F1", "group": "F", "length_ang": 1.7, "bond_order": 0.51, "charge": -0.63, "hydrogen_bonds_accepted": 0, "angle_from_the_leaving_atom": 91}, {"atoms": "Si2–F3", "group": "F", "length_ang": 1.703, "bond_order": 0.49, "charge": -0.61, "hydrogen_bonds_accepted": 1, "angle_from_the_leaving_atom": 90}, {"atoms": "Si2–F4", "group": "F", "length_ang": 1.634, "bond_order": 0.61, "charge": -0.59, "hydrogen_bonds_accepted": 0, "angle_from_the_leaving_atom": 122}, {"atoms": "Si2–O12", "group": "O(P)", "length_ang": 1.681, "bond_order": 0.63, "charge": -0.98, "hydrogen_bonds_accepted": 0, "angle_from_the_leaving_atom": 120}]}, {"point": "intermediate 5", "what": "an adduct", "molecules": "Si₂H₇PO₆F₃⁻ + 3 H₂O", "free_energy_at_25_C_kJ_per_mol": {"ωB97M-V": -20.9, "PBE0-D3(BJ)": -12.3, "r²SCAN-D4": -21.0, "LC-ωPBE-D3(BJ)": -24.6, "ωB97M-V in C-PCM": -23.2}, "energy_without_thermal_terms_by_ωB97M-V_kJ_per_mol": -88.5, "centre": "Si2", "centre's_charge": 1.93, "centre's_neighbours": [{"atoms": "Si2–O5", "group": "O(Si), which leaves", "length_ang": 1.75, "bond_order": 0.54, "charge": -1.0, "hydrogen_bonds_accepted": 1}, {"atoms": "Si2–F1", "group": "F", "length_ang": 1.681, "bond_order": 0.53, "charge": -0.64, "hydrogen_bonds_accepted": 0, "angle_from_the_leaving_atom": 175}, {"atoms": "Si2–F3", "group": "F", "length_ang": 1.693, "bond_order": 0.51, "charge": -0.63, "hydrogen_bonds_accepted": 0, "angle_from_the_leaving_atom": 90}, {"atoms": "Si2–F4", "group": "F", "length_ang": 1.705, "bond_order": 0.5, "charge": -0.61, "hydrogen_bonds_accepted": 1, "angle_from_the_leaving_atom": 93}, {"atoms": "Si2–O8", "group": "O(P)", "length_ang": 1.785, "bond_order": 0.5, "charge": -0.99, "hydrogen_bonds_accepted": 0, "angle_from_the_leaving_atom": 91}, {"atoms": "Si2–O14", "group": "OH₂", "length_ang": 1.886, "bond_order": 0.41, "charge": -0.71, "hydrogen_bonds_accepted": 0, "angle_from_the_leaving_atom": 89}]}], "ways_into_side_wells": [{"from": "the reactants' complex", "to": "intermediate 4", "point": "held point 1", "what": "No lower saddle was found for this part, in which Si2–O8 forms. In its place this is the structure relaxed with Si2–O8 held apart, from which DFT falls to the bonded side when it's let go.", "force_left_on_that_bond_eV_per_ang": 0.12, "free_energy_at_25_C_kJ_per_mol": {"ωB97M-V": 22.6, "PBE0-D3(BJ)": 24.2, "r²SCAN-D4": 22.3, "LC-ωPBE-D3(BJ)": 22.0, "ωB97M-V in C-PCM": 27.0}, "energy_without_thermal_terms_by_ωB97M-V_kJ_per_mol": -23.9, "centre": "Si2", "centre's_charge": 2.13, "centre's_neighbours": [{"atoms": "Si2–O5", "group": "O(Si), which leaves", "length_ang": 1.573, "bond_order": 0.81, "charge": -1.01, "hydrogen_bonds_accepted": 0}, {"atoms": "Si2–F1", "group": "F", "length_ang": 1.589, "bond_order": 0.66, "charge": -0.57, "hydrogen_bonds_accepted": 0, "angle_from_the_leaving_atom": 110}, {"atoms": "Si2–F3", "group": "F", "length_ang": 1.585, "bond_order": 0.66, "charge": -0.56, "hydrogen_bonds_accepted": 0, "angle_from_the_leaving_atom": 114}, {"atoms": "Si2–F4", "group": "F", "length_ang": 1.586, "bond_order": 0.66, "charge": -0.56, "hydrogen_bonds_accepted": 0, "angle_from_the_leaving_atom": 114}, {"atoms": "Si2–O8", "group": "O(P)", "length_ang": 3.366, "bond_order": 0, "charge": -1.05, "hydrogen_bonds_accepted": 1, "angle_from_the_leaving_atom": 67}]}, {"from": "intermediate 1", "to": "intermediate 5", "point": "saddle 6", "what": "Between the two ends of its descents, Si2–O8 forms.", "unstable_mode_per_cm": "80i", "that_mode_mostly_changes": ["Si2–O8"], "free_energy_at_25_C_kJ_per_mol": {"ωB97M-V": 22.4, "PBE0-D3(BJ)": 28.7, "r²SCAN-D4": 18.1, "LC-ωPBE-D3(BJ)": 21.1, "ωB97M-V in C-PCM": 23.2}, "energy_without_thermal_terms_by_ωB97M-V_kJ_per_mol": -36.0, "centre": "Si2", "centre's_charge": 2.0, "centre's_neighbours": [{"atoms": "Si2–O5", "group": "O(Si), which leaves", "length_ang": 1.682, "bond_order": 0.65, "charge": -1.0, "hydrogen_bonds_accepted": 1}, {"atoms": "Si2–F1", "group": "F", "length_ang": 1.665, "bond_order": 0.54, "charge": -0.62, "hydrogen_bonds_accepted": 0, "angle_from_the_leaving_atom": 90}, {"atoms": "Si2–F3", "group": "F", "length_ang": 1.629, "bond_order": 0.59, "charge": -0.6, "hydrogen_bonds_accepted": 0, "angle_from_the_leaving_atom": 108}, {"atoms": "Si2–F4", "group": "F", "length_ang": 1.673, "bond_order": 0.53, "charge": -0.62, "hydrogen_bonds_accepted": 0, "angle_from_the_leaving_atom": 92}, {"atoms": "Si2–O8", "group": "O(P)", "length_ang": 2.781, "bond_order": 0.08, "charge": -1.05, "hydrogen_bonds_accepted": 1, "angle_from_the_leaving_atom": 76}, {"atoms": "Si2–O15", "group": "OH₂", "length_ang": 1.776, "bond_order": 0.53, "charge": -0.71, "hydrogen_bonds_accepted": 0, "angle_from_the_leaving_atom": 149}]}], "net_reaction": {"about": "That bond's reaction with the neutral reagent, between separate molecules in the continuum with no explicit water, each at 1 mol/L but for water, which is pure. Against eight measured equilibria, ωB97M-V's net reactions are 28 kJ/mol (109%) too favourable for the four in which HF replaces a borate's OH, and 6 (47%) off on average for the rest.", "smiles": "F[Si](F)(F)O[SiH3] + O >> O[SiH3] + O[Si](F)(F)F", "free_energy_at_25_C_kJ_per_mol": {"ωB97M-V": 1.5, "PBE0-D3(BJ)": 1.7, "r²SCAN-D4": 0.1, "LC-ωPBE-D3(BJ)": 3.7, "CCSD(T)": 4.0, "ωB97M-V in C-PCM": 2.2}, "energy_without_thermal_terms_by_ωB97M-V_kJ_per_mol": 16.2}, "other_saddles_or_held_points": {"about": "These are the structures' own B3LYP-D4 energies, with no thermal terms, above the reactants' complex. None is on the paths above.", "list": [{"between": ["intermediate 2", "an adduct"], "is_a_saddle": true, "energy_kJ_per_mol": -12.0, "changing_bonds_ang": ["Si–O 2.65"]}, {"between": ["an adduct", "an adduct"], "is_a_saddle": true, "energy_kJ_per_mol": -10.1, "changing_bonds_ang": ["O–H 1.17", "O–H 1.25"]}, {"between": ["intermediate 2", "an adduct"], "is_a_saddle": true, "energy_kJ_per_mol": -9.8, "changing_bonds_ang": ["Si–O 2.60"]}, {"between": ["intermediate 5", "intermediate 2"], "is_a_saddle": true, "energy_kJ_per_mol": -0.8, "changing_bonds_ang": ["Si–O 2.42", "O–H 1.05", "O–H 1.48"]}, {"between": ["the products' complex", "an adduct"], "is_a_saddle": true, "energy_kJ_per_mol": 8.2, "changing_bonds_ang": ["Si–O 2.75"]}]}, "starts_in_the_search": 8598, "doubts": ["Some of these results are doubtful; see the notes after them."], "series": ["Si–OSiH₃, with OH or F on the centre, in which what changes is the number of F groups on the centre", "Si–OSiH₃, with F or OSiH₃ on the centre, in which what changes is the number of OSiH₃ groups on the centre", "SiF₃ bound to another Si through O, in which what changes is the group that leaves", "Si–OSiH₃, with F or CH₃ on the centre, in which what changes is the number of CH₃ groups on the centre", "SiF₃ bound to SiH₃ through a bridge, in which what changes is the bridge", "SiF₃–OSiH₃ with each etchant"], "structures_ang": {"the separate cluster": ["F -0.840 -1.371 2.127", "Si -1.008 -0.107 1.184", "F -0.867 1.173 2.108", "F -2.503 -0.129 0.655", "O 0.038 -0.112 0.014", "Si 1.081 0.096 -1.262", "H 1.416 1.532 -1.351", "H 0.395 -0.367 -2.486", "H 2.287 -0.714 -0.989"], "the reactants' complex": ["F -1.907 -1.609 1.015", "Si -1.232 -0.718 2.136", "F -0.072 -1.555 2.824", "F -2.353 -0.601 3.266", "O -0.798 0.718 1.678", "Si -0.284 2.248 1.311", "O 3.638 1.228 -0.640", "O 2.104 -0.533 -1.947", "P 0.729 -0.834 -1.411", "O -0.063 0.556 -1.413", "O 0.830 -1.272 0.127", "O -0.077 -1.899 -2.104", "O 2.747 -0.115 1.557", "O -2.742 -2.072 -2.117", "O -2.712 0.477 -1.185", "H -0.396 3.050 2.551", "H 1.120 2.207 0.863", "H -1.168 2.808 0.270", "H 3.061 0.628 -1.188", "H 3.215 2.099 -0.690", "H -1.058 0.503 -1.307", "H 1.563 -0.831 0.653", "H 3.425 -0.759 1.811", "H 3.167 0.439 0.849", "H -1.745 -2.066 -2.094", "H -3.008 -2.720 -1.448", "H -3.112 1.062 -1.846", "H -2.873 -0.443 -1.520"], "saddle 1": ["F -1.797 -1.454 1.399", "Si -1.938 0.010 2.025", "F -1.801 -0.435 3.586", "F -3.432 0.581 2.112", "O -0.726 1.040 1.901", "Si 0.085 2.409 1.455", "O 3.953 0.329 -1.028", "O 1.987 -0.744 -2.514", "P 0.657 -0.943 -1.840", "O 0.159 0.528 -1.423", "O 0.822 -1.730 -0.458", "O -0.416 -1.665 -2.608", "O 2.727 -0.781 1.129", "O -2.927 -1.532 -1.707", "O -2.256 0.450 -0.147", "H 0.030 3.361 2.587", "H 1.487 2.038 1.171", "H -0.552 3.010 0.264", "H 4.786 -0.099 -1.274", "H 3.266 -0.062 -1.636", "H -0.730 0.539 -0.988", "H 1.516 -1.357 0.164", "H 3.266 -0.322 0.435", "H 2.413 -0.075 1.715", "H -1.999 -1.655 -2.060", "H -3.135 -2.353 -1.235", "H -2.811 1.225 -0.332", "H -2.633 -0.315 -0.693"], "intermediate 1": ["F -1.026 -0.753 2.364", "Si -1.019 -1.823 1.038", "F -1.153 -2.811 -0.325", "F -2.007 -2.821 1.867", "O 0.606 -2.032 1.160", "Si 1.814 -2.677 0.241", "O -1.691 -0.555 0.107", "O 0.441 1.433 -2.553", "P 0.875 2.045 -1.249", "O 2.168 2.981 -1.503", "O 1.387 0.854 -0.326", "O -0.089 2.924 -0.502", "O -1.473 -0.389 -2.377", "O 1.031 1.093 2.283", "O -2.022 1.798 0.862", "H 3.096 -2.187 0.799", "H 1.702 -2.262 -1.176", "H 1.784 -4.158 0.319", "H -1.845 0.424 0.475", "H -1.643 -0.538 -0.946", "H 0.326 0.431 2.438", "H 1.297 0.993 0.664", "H -0.761 0.311 -2.491", "H -2.273 -0.022 -2.782", "H 1.793 0.771 2.789", "H 2.857 2.558 -2.043", "H -2.867 2.131 0.523", "H -1.307 2.281 0.346"], "saddle 2": ["F -0.998 -0.749 2.388", "Si -1.015 -1.809 1.046", "F -1.149 -2.818 -0.310", "F -2.007 -2.802 1.882", "O 0.612 -2.034 1.166", "Si 1.792 -2.722 0.243", "O -1.677 -0.541 0.136", "O 0.459 1.449 -2.549", "P 0.870 2.061 -1.241", "O 2.123 3.052 -1.480", "O 1.422 0.886 -0.323", "O -0.127 2.900 -0.484", "O -1.468 -0.407 -2.423", "O 1.036 1.102 2.279", "O -1.997 1.746 0.823", "H 3.092 -2.300 0.814", "H 1.709 -2.278 -1.168", "H 1.698 -4.202 0.294", "H -1.847 0.556 0.505", "H -1.652 -0.563 -0.885", "H 0.335 0.434 2.433", "H 1.319 1.014 0.668", "H -0.764 0.295 -2.518", "H -2.261 -0.037 -2.841", "H 1.798 0.790 2.791", "H 2.821 2.671 -2.038", "H -2.852 2.057 0.485", "H -1.273 2.251 0.305"], "intermediate 2": ["F -2.574 -1.466 -0.269", "Si -1.059 -1.922 -0.860", "F 0.466 -2.442 -1.447", "F -1.684 -3.372 -1.305", "O -1.091 -0.667 -1.965", "Si -0.057 -0.264 -3.199", "O -0.422 -1.703 0.675", "O -0.866 0.524 1.881", "P -0.043 1.733 1.300", "O -1.044 2.709 0.597", "O 0.841 1.168 0.125", "O 0.721 2.433 2.367", "O 2.607 0.550 3.265", "O -2.546 1.568 -1.171", "O 2.236 -0.890 0.989", "H -0.617 0.964 -3.810", "H 1.312 0.019 -2.713", "H -0.015 -1.339 -4.218", "H 0.557 -1.725 0.733", "H -0.754 -0.373 1.411", "H -2.118 0.716 -1.423", "H 1.433 0.388 0.370", "H 2.267 0.138 4.074", "H 1.964 1.266 3.053", "H -3.401 1.321 -0.788", "H -1.654 2.270 -0.098", "H 2.468 -0.486 1.867", "H 3.073 -1.118 0.558"], "saddle 3": ["F 0.711 0.721 2.216", "Si 0.193 -0.823 2.350", "F 1.241 -1.937 2.939", "F -0.374 -0.513 3.894", "O 1.001 -1.121 0.706", "Si 1.956 -2.415 0.222", "O -1.277 -1.262 1.798", "O 0.622 0.558 -0.984", "P -0.618 0.553 -1.883", "O -1.033 -0.766 -2.442", "O -0.203 1.599 -3.022", "O -1.848 1.182 -1.120", "O 1.302 2.907 0.300", "O -1.368 3.432 0.102", "O -1.755 -2.533 -0.524", "H 1.289 -3.685 0.578", "H 2.078 -2.289 -1.247", "H 3.292 -2.335 0.852", "H -1.365 -1.697 0.909", "H 0.795 -0.323 -0.100", "H -1.676 2.071 -0.659", "H -0.884 1.737 -3.703", "H 1.153 2.077 -0.212", "H 1.422 2.590 1.209", "H -1.525 4.200 -0.469", "H -0.383 3.380 0.211", "H -1.266 -3.360 -0.646", "H -1.481 -1.949 -1.276"], "intermediate 3": ["F 0.502 0.978 2.098", "Si -0.212 -0.463 2.359", "F 0.616 -1.578 3.220", "F -0.954 0.114 3.735", "O 0.811 -1.079 0.894", "Si 1.694 -2.509 0.745", "O -1.610 -0.850 1.625", "O -0.793 -0.937 -2.568", "P -0.317 0.392 -2.077", "O 0.829 0.387 -1.074", "O -1.564 1.170 -1.490", "O 0.260 1.301 -3.268", "O 1.618 2.779 0.012", "O -0.989 3.482 -0.407", "O -1.877 -2.387 -0.556", "H 0.841 -3.645 1.149", "H 2.052 -2.600 -0.686", "H 2.911 -2.440 1.581", "H -1.613 -1.400 0.797", "H 0.800 -0.434 0.026", "H -0.356 1.421 -4.010", "H -1.362 2.064 -1.060", "H 1.421 1.911 -0.416", "H 1.673 2.560 0.955", "H -1.435 3.605 0.445", "H -0.032 3.346 -0.184", "H -1.451 -3.256 -0.510", "H -1.466 -1.931 -1.335"], "saddle 4": ["F 0.501 3.775 0.264", "Si 1.560 2.584 0.207", "F 2.855 3.315 0.831", "F 2.100 2.296 -1.264", "O -0.427 1.648 -0.951", "Si -1.972 2.237 -0.916", "O -0.799 0.499 2.247", "O 2.239 -1.217 -2.189", "P 1.196 -1.692 -1.056", "O 1.091 -3.185 -1.017", "O -0.056 -0.899 -1.338", "O 1.847 -1.247 0.334", "O -1.838 -1.433 0.707", "O -0.613 -3.942 1.015", "O 1.334 1.310 1.142", "H -2.415 2.481 0.480", "H -2.010 3.519 -1.658", "H -2.889 1.258 -1.551", "H 0.009 -3.757 0.267", "H -1.218 -0.234 1.712", "H -1.482 1.184 2.330", "H -0.276 0.666 -1.109", "H -1.312 -1.218 -0.099", "H 1.732 -0.295 0.574", "H -1.167 -4.675 0.705", "H 0.425 1.025 1.543", "H 3.098 -1.671 -2.151", "H -1.513 -2.333 0.940"], "the products' complex": ["F 2.095 -1.061 1.486", "Si 0.705 -0.747 2.448", "F -0.650 -0.438 3.425", "F 1.539 -1.263 3.755", "O -1.657 1.122 -1.617", "Si -2.216 1.689 -0.160", "O -2.200 -1.559 -2.295", "O 3.161 -0.037 -0.688", "P 2.217 1.070 -1.316", "O 0.936 0.327 -1.827", "O 2.912 1.833 -2.372", "O 1.769 2.022 -0.141", "O -0.125 -1.866 1.530", "O 0.820 0.869 2.012", "O 0.259 -1.959 -1.166", "H -1.405 2.839 0.308", "H -3.615 2.111 -0.397", "H -2.188 0.623 0.871", "H 1.389 1.573 0.679", "H -2.965 -1.889 -1.798", "H 0.713 -0.673 -1.507", "H -2.163 -0.597 -2.098", "H -0.688 0.949 -1.705", "H -1.057 -1.973 1.770", "H 0.143 1.437 2.412", "H 2.797 -0.474 0.125", "H 0.129 -1.971 -0.185", "H -0.654 -1.959 -1.550"], "saddle 5": ["F 1.023 3.239 0.087", "Si 1.680 1.789 0.103", "F 3.246 2.152 0.162", "F 1.617 1.122 -1.352", "O -0.794 1.349 -0.215", "Si -1.758 2.409 -1.048", "O -0.729 0.496 2.635", "O 0.030 -0.764 -2.775", "P -0.617 -1.882 -1.807", "O -1.445 -2.764 -2.674", "O -1.280 -1.171 -0.643", "O 0.620 -2.729 -1.256", "O -0.952 -2.096 1.887", "O 1.772 -1.939 1.021", "O 1.454 0.842 1.360", "H -2.053 3.565 -0.170", "H -1.075 2.895 -2.273", "H -3.021 1.731 -1.432", "H 2.673 -2.265 1.168", "H -0.885 -0.471 2.453", "H -1.364 0.954 2.060", "H -0.967 0.366 -0.369", "H -1.161 -1.839 0.953", "H 1.060 -2.377 -0.429", "H 1.809 -0.969 1.161", "H 0.557 0.731 1.855", "H 0.555 -0.092 -2.301", "H 0.005 -2.282 1.841"], "intermediate 4": ["F 1.157 2.738 0.551", "Si 0.879 1.714 -0.777", "F 0.646 0.729 -2.147", "F 1.714 2.755 -1.720", "O -0.767 1.846 -0.583", "Si -1.689 2.722 0.489", "O -1.161 -1.491 1.239", "O 3.125 0.835 2.070", "P 2.099 0.002 1.409", "O 2.589 -1.476 1.233", "O 0.757 -0.005 2.236", "O 1.705 0.444 -0.051", "O 0.823 -1.994 -2.434", "O 0.876 -2.995 0.104", "O -2.138 -0.543 -1.089", "H -1.438 2.300 1.885", "H -3.098 2.428 0.136", "H -1.436 4.173 0.339", "H -1.610 -1.139 0.422", "H -1.864 -1.775 1.842", "H 1.927 -2.116 0.762", "H -0.004 -0.556 1.860", "H 0.744 -1.023 -2.329", "H 0.031 -2.257 -2.926", "H 0.833 -2.682 -0.836", "H 0.065 -2.627 0.522", "H -1.682 0.326 -1.098", "H -3.084 -0.332 -1.107"], "intermediate 5": ["F -2.700 -0.762 0.545", "Si -1.031 -0.942 0.466", "F -1.067 -2.008 1.781", "F -1.165 -2.224 -0.649", "O 0.718 -1.005 0.454", "Si 1.746 -2.004 1.262", "O -0.065 -1.813 -3.143", "O -1.023 0.232 -0.878", "P -0.099 1.247 -1.570", "O -0.009 0.815 -3.086", "O 1.343 1.041 -0.934", "O -0.533 2.667 -1.472", "O -2.097 2.729 0.838", "O -0.939 0.502 1.676", "O 1.359 1.804 1.962", "H 1.721 -1.765 2.726", "H 3.109 -1.697 0.761", "H 1.452 -3.434 0.998", "H 0.815 -2.221 -3.149", "H 0.019 -0.192 -3.190", "H -0.437 -2.020 -2.258", "H 1.322 0.185 -0.391", "H -1.484 1.302 1.398", "H -1.614 2.816 -0.019", "H -0.025 0.877 1.847", "H -3.033 2.662 0.596", "H 1.614 1.835 1.022", "H 2.104 1.372 2.408"], "held point 1": ["F -1.246 -3.882 -1.483", "Si -0.909 -2.444 -0.898", "F -0.440 -1.573 -2.136", "F 0.353 -2.654 0.039", "O -2.160 -1.859 -0.147", "Si -3.147 -0.673 0.483", "O 2.524 -0.009 -1.621", "O -0.398 0.665 0.286", "P 0.598 0.726 1.416", "O 0.190 0.177 2.751", "O 1.030 2.250 1.674", "O 1.947 -0.024 0.986", "O 1.521 3.634 -0.568", "O -0.449 -2.441 3.070", "O 0.384 1.631 -2.032", "H -2.699 -0.306 1.837", "H -4.489 -1.298 0.558", "H -3.193 0.481 -0.435", "H -0.310 1.655 -2.706", "H 2.398 -0.891 -2.002", "H 1.235 2.770 0.843", "H 1.777 0.533 -1.971", "H 2.469 3.666 -0.770", "H 1.134 3.017 -1.236", "H -0.213 -1.489 2.929", "H 2.152 -0.014 0.005", "H -0.034 -2.900 2.325", "H -0.024 1.250 -1.199"], "saddle 6": ["F -0.310 -2.286 0.931", "Si -0.779 -0.852 1.636", "F -1.238 -1.507 3.055", "F -1.303 0.695 1.998", "O 0.835 -0.401 1.784", "Si 1.548 0.971 2.378", "O -2.744 1.112 -0.772", "O -0.206 0.390 -0.786", "P 0.711 -0.419 -1.665", "O 0.098 -1.531 -2.470", "O 1.500 0.508 -2.693", "O 1.887 -0.995 -0.724", "O 2.650 2.563 -1.436", "O -2.192 -2.441 -1.437", "O -2.244 -0.987 0.641", "H 1.301 2.138 1.497", "H 1.066 1.269 3.747", "H 3.004 0.699 2.414", "H -2.095 -3.391 -1.265", "H -2.849 1.975 -0.344", "H 2.141 2.725 -0.625", "H 1.950 1.284 -2.248", "H 3.537 2.324 -1.121", "H -1.769 1.014 -0.949", "H -1.332 -2.155 -1.863", "H -2.592 -0.119 0.242", "H -2.222 -1.657 -0.155", "H 1.645 -0.924 0.229"]}, "notes_on_the_results": {"doubts": ["A side branch leads to intermediate 4 and intermediate 5, with another of the molecules bound to the centre. By our calculation of a like case, in which that molecule is the etchant, breaking the named bond from there, or one like it, is easier than returning to the path. That rival reaction may well be the main one, and the barrier leaves its branch out."]}, "run_times": ["search by a learned potential (OrbMol-v2) plus a model of solvation (28 atoms): 930 s on 32 vCPUs (AMD EPYC).", "convergence of saddles, with the descents to their ends, by B3LYP-D4 in C-PCM water, in PySCF, 13 runs (28 atoms): 144 to 1,680 s each on 16 vCPUs (AMD EPYC, Intel Xeon).", "relaxation of the lowest candidates by B3LYP-D4 in C-PCM water, in PySCF, 8 runs (28 atoms): 482 to 768 s each on 16 vCPUs (AMD EPYC, Intel Xeon).", "vibrations by B3LYP-D4 in C-PCM water, in PySCF, 15 runs (28 atoms): 571 to 1,130 s each on 32 vCPUs (AMD EPYC, Intel Xeon).", "def2-TZVPD single points in PySCF, in four functionals in SMD water, and in ωB97M-V also in C-PCM and a vacuum, 18 runs (28 atoms): 702 to 1,285 s each on 8 vCPUs (AMD EPYC, Intel Xeon).", "search by a learned potential (OrbMol-v2) plus a model of solvation, 4 runs (3 to 9 atoms): 10 to 175 s each on 4 vCPUs (AMD EPYC).", "relaxation of the lowest candidates by B3LYP-D4 in C-PCM water, in PySCF, 4 runs (3 to 9 atoms): 16 to 142 s each on 4 vCPUs (AMD EPYC).", "vibrations by B3LYP-D4 in C-PCM water, in PySCF, 4 runs (3 to 9 atoms): 7 to 130 s each on 4 vCPUs (AMD EPYC).", "search by a learned potential (OrbMol-v2) plus a model of solvation, 2 runs (19 atoms): 402 to 856 s each on 16 vCPUs (AMD EPYC).", "relaxation of the lowest candidates by B3LYP-D4 in C-PCM water, in PySCF (19 atoms): 188 s on 8 vCPUs (AMD EPYC).", "vibrations by B3LYP-D4 in C-PCM water, in PySCF (19 atoms): 264 s on 16 vCPUs (AMD EPYC).", "def2-TZVPD single points in PySCF, in four functionals in SMD water, and in ωB97M-V also in C-PCM and a vacuum, 5 runs (3 to 19 atoms): 18 to 377 s each on 4 vCPUs (AMD EPYC)."]}